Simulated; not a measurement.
{"formula": "K3AlSe3", "space_group": "P2_1/c", "property": "Bader charges", "method": {"name": "r²SCAN+rVV10, with Bader's analysis of the density", "program": "our DFT code", "known_error": "In our tests on over 100 crystals, our DFT code's and VASP's mean charges of an element differed by 0.01 e in the median, and by about 0.3 e at most, in perchlorates, where our DFT code's match a calculation with all the electrons."}, "notes": ["A Bader charge is not an oxidation state: in a salt it's usually smaller, and in an alloy it also counts how the atoms share the space.", "Our own script averages the atoms' charges, and gives any maximum of the density on a bond between two like atoms of a non-metal or metalloid to those atoms.", "The remaining notes are on the crystal's structure and ground state.", "The gap in r²SCAN+rVV10 is typically 20 to 30% too narrow, by our tests."], "values": {"mean_charges_e": {"K": 0.8, "Al": 2.21, "Se": -1.54}, "mean_basin_volumes_Å3": {"K": 22.7, "Al": 6.1, "Se": 45.7}}, "structure": {"cell": {"a": 7.998, "b": 12.788, "c": 10.427, "beta": 127.48}, "sites": [["K", "4e", 0.1192, 0.1265, 0.4771], ["K", "4e", 0.1528, 0.0868, 0.8909], ["K", "4e", 0.372, 0.6855, 0.5794], ["Al", "4e", 0.4351, 0.06, 0.3385], ["Se", "4e", 0.1432, 0.1749, 0.1862], ["Se", "4e", 0.3478, 0.6128, 0.8767], ["Se", "4e", 0.3727, 0.5515, 0.2646]], "relaxed_in": "r²SCAN+rVV10", "starting_structure": "a calculated one from the Materials Project"}, "ground_state": {"method": "r²SCAN+rVV10", "program": "our DFT code", "energy_above_hull_meV_per_atom": 0, "magnetic_order": "none"}, "run_times": {"this_property": ["Our DFT code, r²SCAN+rVV10 single point with Bader charges (28 atoms, 48 k-points): 27 s on 16 vCPUs (AMD EPYC)."]}}